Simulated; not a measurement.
{"formula": "VAl3", "space_group": "I4/mmm", "property": "relaxed structure and ground state", "method": {"name": "r²SCANh", "program": "dft", "in_general": "The crystal is relaxed with density functional theory in a plane-wave PAW code, using r²SCANh, a hybrid of r²SCAN with a tenth of exact exchange, with spin. DFT starts from a learned potential's guess (PET-MAD or PET-OMat) where that lies near the starting structure, and from the starting structure too where the guess goes far. A few collinear magnetic orders are tried wherever a moment survives, and the relaxation keeps the starting symmetry unless such an order lowers it. All this is at 0 K, for perfectly ordered crystals, without zero-point energy, spin–orbit coupling, a Hubbard U or long-range dispersion forces. Here r²SCAN relaxes each crystal first and searches its magnetic orders. r²SCANh then relaxes it again on a coarser k-mesh, and its energy is corrected to the usual mesh by the change that r²SCAN shows between the two. That leaves an error of about 2 meV per atom in an insulator, and up to 20 in a metal. Where both functionals give a crystal no moments and a gap of over 0.15 eV, and r²SCAN shows that the coarser mesh displaces its structure, that is corrected in the same way."}, "notes": ["r²SCANh began from r²SCAN's result, and ran on a coarser k-mesh. Its energy is corrected to the usual mesh by the change that r²SCAN shows between the two, which in a metal leaves it uncertain by 5 to 20 meV per atom."], "values": {"volume_Å3_per_atom": 14.33, "density_g_per_cm3": 3.82, "band_gap_eV": 0.0, "magnetic_order": "none"}, "structure": {"cell": {"a": 3.732, "c": 8.228}, "sites": [["V", "2a", 0, 0, 0], ["Al", "2b", 0, 0, 0.5], ["Al", "4d", 0, 0.5, 0.25]], "relaxed_in": "r²SCANh", "starting_structure": "a calculated one from the Materials Project", "before_relaxation": {"space_group": "I4/mmm", "cell": {"a": 3.741, "c": 8.238}, "sites": [["V", "2a", 0, 0, 0], ["Al", "2b", 0, 0, 0.5], ["Al", "4d", 0, 0.5, 0.25]]}}, "notes_on_the_results": {"notes": ["Relaxed VAl₃: space group I4/mmm, 4 atoms in the primitive cell, 14.33 Å³ per atom, 3.82 g/cm³", "Neighbours: V has 12 Al (4 at 2.64 and 8 at 2.78 Å) [cuboctahedron]. Al1 has 4 V at 2.64 Å and 8 Al at 2.78 Å [cuboctahedron]. Al2 has 8 Al (4 at 2.64 and 4 at 2.78 Å) and 4 V at 2.78 Å [cuboctahedron]. The shortest V–V distance is 3.73 Å.", "Formation energy: −0.379 eV per atom, from bcc V (space group Im-3m) and fcc Al (space group Fm-3m).", "Magnetism: no moments. No lower state with moments came from a search in r²SCAN, or from a start with high spins in r²SCANh.", "r²SCAN had relaxed the crystal to 14.44 Å³ per atom.", "Band gap (r²SCANh): none, so it is a metal."]}, "run_times": {"this_calculation": ["r²SCAN single point, 10 runs: from 3 s (4 atoms, 600 k-points, light settings) to 9 s (8 atoms, 300 k-points, spin-polarised, light settings) on 4 vCPUs, summing to 54 s.", "r²SCAN relaxation (4 atoms, 600 k-points, 5 steps): 4 s on 4 vCPUs (Intel Xeon 6975P-C).", "r²SCAN relaxation (4 atoms, 3,888 k-points, 5 steps): 7 s on 16 vCPUs (Intel Xeon 6975P-C).", "r²SCANh single point, 3 runs (4 atoms, 432 k-points): from 42 s to 1.9 min (spin-polarised) on 16 vCPUs (AMD EPYC), summing to 3.5 min.", "r²SCANh relaxation (4 atoms, 432 k-points, 4 steps): 80 s on 16 vCPUs (Intel Xeon).", "Together these used 84 vCPU-minutes."]}}